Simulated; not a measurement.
{"formula": "Ba2MgFe2B2P4O18", "space_group": "P1", "property": "Bader charges", "method": {"name": "r²SCAN+U (U = 2.5 eV on Fe), with Bader's analysis of the density", "program": "our DFT code", "known_error": "In our tests on over 100 crystals, our DFT code's and VASP's mean charges of an element differed by 0.01 e in the median, and by about 0.3 e at most, in perchlorates, where our DFT code's match a calculation with all the electrons."}, "notes": ["Sites are numbered by element in the order of the structure's list, and are given only where an element's atoms differ by 0.05 e or more.", "A Bader charge is not an oxidation state: in a salt it's usually smaller, and in an alloy it also counts how the atoms share the space.", "Our own script averages the atoms' charges, and gives any maximum of the density on a bond between two like atoms of a non-metal or metalloid to those atoms.", "The remaining notes are on the crystal's structure and ground state.", "In our tests on oxides, the gap in r²SCAN with a U missed measured ones by 0.5 eV on average, and was about as often too wide as too narrow.", "r²SCAN+U can choose the wrong magnetic order, or give one to a crystal that really has none."], "caution": "The crystal's structure or ground state is in some doubt; see the notes after the results.", "structure": {"cell": {"a": 5.333, "b": 8.173, "c": 9.071, "alpha": 85.84, "beta": 89.51, "gamma": 79.43}, "sites": [["Ba", "1a", 0, 0, 0], ["Ba", "1a", 0.4953, 0.2312, 0.4247], ["Mg", "1a", 0.0244, 0.6669, 0.2605], ["Fe", "1a", 0.0508, 0.9041, 0.5643], ["Fe", "1a", 0.4537, 0.3061, 0.885], ["B", "1a", 0.678, 0.607, 0.9504], ["B", "1a", 0.8013, 0.5993, 0.4994], ["P", "1a", 0.4903, 0.8086, 0.3026], ["P", "1a", 0.5293, 0.91, 0.7872], ["P", "1a", 0.9716, 0.3701, 0.1419], ["P", "1a", 0.9843, 0.2947, 0.6583], ["O", "1a", 0.077, 0.4231, 0.2851], ["O", "1a", 0.1828, 0.2753, 0.0523], ["O", "1a", 0.248, 0.3341, 0.6802], ["O", "1a", 0.2708, 0.867, 0.7546], ["O", "1a", 0.3143, 0.7595, 0.1884], ["O", "1a", 0.344, 0.9386, 0.3971], ["O", "1a", 0.4923, 0.0474, 0.8972], ["O", "1a", 0.5007, 0.5266, 0.919], ["O", "1a", 0.5835, 0.6393, 0.4057], ["O", "1a", 0.6788, 0.9507, 0.6515], ["O", "1a", 0.7113, 0.7613, 0.881], ["O", "1a", 0.7296, 0.858, 0.2326], ["O", "1a", 0.7573, 0.2733, 0.167], ["O", "1a", 0.7932, 0.4555, 0.5865], ["O", "1a", 0.8497, 0.2458, 0.7966], ["O", "1a", 0.8724, 0.5549, 0.0618], ["O", "1a", 0.9901, 0.6866, 0.4847], ["O", "1a", 0.9978, 0.1664, 0.5401]], "relaxed_in": "r²SCAN+U (U = 2.5 eV on Fe)", "starting_structure": "a calculated one from the Materials Project"}, "values": {"mean_charges_e": {"Ba": 1.7, "Mg": 1.76, "Fe": 1.54, "B": 2.43, "P": 3.87, "O": -1.59}, "charges_of_unlike_sites_e": {"O1": -1.61, "O2": -1.56, "O3": -1.56, "O4": -1.55, "O5": -1.61, "O6": -1.56, "O7": -1.56, "O8": -1.54, "O9": -1.63, "O10": -1.56, "O11": -1.63, "O12": -1.61, "O13": -1.57, "O14": -1.63, "O15": -1.57, "O16": -1.64, "O17": -1.61, "O18": -1.56}, "mean_basin_volumes_Å3": {"Ba": 24.7, "Mg": 4.9, "Fe": 11.2, "B": 1.6, "P": 2.9, "O": 16.3}}, "ground_state": {"method": "r²SCAN+U", "program": "our DFT code", "energy_above_hull_meV_per_atom": 85, "magnetic_order": "ferrimagnetic"}, "notes_on_the_results": {"notes": ["The remaining notes are on the crystal's structure and ground state.", "Another structure of this formula, one from the Materials Project in space group P1 too but with its atoms arranged differently, lies 75 meV per atom below the crystal."]}, "run_times": {"this_property": ["Our DFT code, r²SCAN+U single point with Bader charges (29 atoms, 96 k-points, spin-polarised): 76 s on 16 vCPUs (AMD EPYC)."]}}